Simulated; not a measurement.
{"formula": "CaSnO3", "space_group": "Imma", "property": "phonon spectrum", "method": {"name": "harmonic phonons by finite displacements in r²SCAN", "program": "Our DFT code for the forces and phonopy 4.13 for the interpolation, with our own scripts for the force constants and sums", "known_error": "In our tests of r²SCAN, 11 of 136 crystals with a measured structure had an imaginary mode, and in 7 crystals whose lowest mode was at 20i to 73i cm⁻¹, VASP's lay within 9 cm⁻¹ of it."}, "notes": ["The force constants are from frozen waves at 5 distinct wavevectors, on a superlattice that is at least 11 Å across.", "The LO–TO splitting is from Born charges and ε∞ found by perturbation theory in our DFT code with r²SCAN.", "The optical frequencies at Γ are without the shift of the longitudinal modes.", "The zone's boundary is listed only where a wave doubles the cell.", "The dispersion's lines are in the reciprocal axes of the conventional cell, and run from Γ up to the wave that doubles the primitive cell. A point with * is interpolated, which is least sure for the lowest branches, and can make a real mode imaginary. At ζ = 0 the longitudinal modes have their shift for that direction.", "A negative frequency is an imaginary one.", "Wavevectors q are in the reciprocal axes of the conventional cell. After ≡ comes the shortest equivalent one.", "The values leave out spin–orbit coupling.", "The remaining notes are on the crystal's structure and ground state.", "The gap in r²SCAN is typically 20 to 30% too narrow, by our tests."], "caution": "Some of these results are doubtful; see the notes after them.", "structure": {"cell": {"a": 5.64, "b": 7.916, "c": 5.608}, "sites": [["Ca", "4e", 0, 0.25, 0.4782], ["Sn", "4a", 0, 0, 0], ["O", "4e", 0, 0.25, 0.8907], ["O", "8g", 0.25, 0.0618, 0.25]], "relaxed_in": "r²SCAN", "starting_structure": "a calculated one from the Open Quantum Materials Database"}, "values": {"has_imaginary_modes": true, "most_imaginary_frequency_cm-1": -135, "most_imaginary_at": "q = (0, 0, 1) ≡ (0, 1, 0)", "highest_frequency_cm-1": 766, "optical_frequencies_at_gamma_cm-1": [50, 106, 117, 198, 209, 230, 231, 235, 238, 246, 252, 258, 272, 312, 316, 329, 335, 398, 400, 400, 458, 500, 530, 611, 642, 685, 753], "highest_longitudinal_frequency_at_gamma_cm-1": 766, "frequencies_at_zone_boundary_cm-1": {"q = (0, 0, 1) ≡ (0, 1, 0)": [-135, 89, 100, 125, 148, 163, 171, 187, 191, 198, 211, 213, 219, 272, 300, 304, 334, 341, 364, 373, 384, 441, 455, 483, 540, 592, 637, 670, 672, 754], "q = (0, 1/2, 1/2)": [-31, 61, 118, 118, 145, 148, 152, 156, 194, 229, 237, 237, 249, 251, 275, 287, 331, 338, 338, 360, 369, 404, 478, 504, 573, 580, 591, 600, 752, 755], "q = (1/2, 1/2, 0)": [71, 71, 114, 114, 164, 164, 195, 195, 216, 216, 229, 229, 262, 262, 282, 282, 330, 330, 355, 355, 414, 414, 441, 441, 572, 572, 622, 622, 747, 747], "q = (1/2, 0, 1/2)": [91, 98, 131, 141, 146, 159, 164, 166, 190, 215, 221, 235, 254, 285, 294, 294, 319, 320, 364, 367, 368, 409, 468, 482, 510, 603, 654, 665, 724, 726]}, "dispersion_cm-1": {"(ζ, 0, 0)": {"ζ = 0": [0, 0, 0, 106, 117, 142, 198, 209, 231, 231, 235, 238, 246, 252, 258, 312, 316, 329, 335, 398, 400, 400, 409, 458, 500, 530, 611, 685, 750, 753], "ζ = 1/2*": [76, 95, 129, 131, 138, 152, 165, 177, 211, 222, 253, 255, 259, 263, 281, 298, 312, 317, 344, 362, 410, 416, 443, 453, 544, 601, 614, 633, 738, 755], "ζ = 1": [-135, 89, 100, 125, 148, 163, 171, 187, 191, 198, 211, 213, 219, 272, 300, 304, 334, 341, 364, 373, 384, 441, 455, 483, 540, 592, 637, 670, 672, 754]}, "(0, ζ, 0)": {"ζ = 0": [0, 0, 0, 50, 106, 117, 201, 209, 230, 231, 235, 238, 252, 258, 272, 284, 312, 316, 335, 398, 400, 400, 458, 459, 500, 530, 642, 685, 706, 753], "ζ = 1/2*": [-110, 69, 86, 116, 138, 165, 175, 183, 187, 208, 218, 223, 233, 272, 303, 303, 313, 337, 340, 385, 389, 435, 447, 471, 533, 547, 639, 677, 691, 754], "ζ = 1": [-135, 89, 100, 125, 148, 163, 171, 187, 191, 198, 211, 213, 219, 272, 300, 304, 334, 341, 364, 373, 384, 441, 455, 483, 540, 592, 637, 670, 672, 754]}, "(0, 0, ζ)": {"ζ = 0": [0, 0, 0, 50, 106, 117, 198, 209, 230, 231, 236, 238, 246, 258, 259, 272, 312, 329, 335, 362, 398, 400, 458, 500, 520, 530, 611, 642, 753, 766], "ζ = 1/2*": [-36, 56, 95, 138, 140, 149, 156, 174, 178, 208, 226, 249, 254, 261, 281, 303, 310, 311, 347, 373, 376, 404, 474, 511, 545, 592, 602, 605, 746, 761], "ζ = 1": [-135, 89, 100, 125, 148, 163, 171, 187, 191, 198, 211, 213, 219, 272, 300, 304, 334, 341, 364, 373, 384, 441, 455, 483, 540, 592, 637, 670, 672, 754]}}, "density_of_states": {"bin_width_cm-1": 40, "percent_of_modes": [0, 2, 7, 9, 9, 10, 8, 9, 9, 6, 3, 5, 2, 3, 4, 4, 3, 0, 6, 0], "percent_imaginary": 1.1}, "mean_frequency_cm-1": null, "zero_point_energy_meV_per_atom": null, "vibrational_entropy_J_per_K_mol_atoms": null, "isochoric_heat_capacity_J_per_K_mol_atoms": null}, "ground_state": {"method": "r²SCAN", "program": "our DFT code", "energy_above_hull_meV_per_atom": 30, "magnetic_order": "none"}, "notes_on_the_results": {"notes": ["There are imaginary modes at 2 of the 5 wavevectors that were calculated. The lowest calculated mode is 135i cm⁻¹ at the zone-boundary point q = (0, 0, 1) ≡ (0, 1, 0). It has 64% of its kinetic energy on O and 36% on Ca. O moves furthest. So the crystal would distort at 0 K, unless zero-point motion prevents it. Heat can make such a structure stable, which harmonic phonons can't show.", "The sums over the modes don't count as values, since they need every mode to be real. With every imaginary mode, which is 1.1% of all, taken as a real one of the same size, the sums over the zone give a mean frequency of 332 cm⁻¹, a zero-point energy of 61.8 meV per atom, and at 298 K an entropy of 20.8 and a heat capacity of 19.7 J/(K·mol of atoms).", "The remaining notes are on the crystal's structure and ground state.", "The crystal lies 30 meV per atom above another structure of this formula, a measured one (COD 9015404) in space group Pnma."]}, "run_times": {"this_property": ["Our DFT code, r²SCAN single point, 13 runs (10 atoms, 128 k-points): 13 to 22 s each on 4 vCPUs (AMD EPYC), summing to 4.0 min.", "Our DFT code, r²SCAN single point, 33 runs (20 atoms, 64 k-points): 6 to 14 s each on 16 vCPUs (AMD EPYC), summing to 5.6 min.", "Our DFT code, r²SCAN DFPT permittivity and Born charges with their ground state (10 atoms, 4×4×4 k-mesh, further k-points of its own for the field's response): 27 s on 4 vCPUs (AMD EPYC).", "phonopy, phonon spectrum and thermal properties from given force constants (10 atoms): 3 s on 4 vCPUs (Intel Xeon).", "phonopy, phonon density of states from given force constants (10 atoms): 2 s on 4 vCPUs (Intel Xeon).", "phonopy, phonon dispersion from given force constants (10 atoms): 1 s on 4 vCPUs (Intel Xeon).", "Together these used 1.8 vCPU-hours."]}}